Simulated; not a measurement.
{"formula": "YFeIr", "space_group": "Imma", "property": "Mössbauer parameters", "of": {"nucleus": "193Ir"}, "method": {"name": "r²SCAN", "program": "dft", "known_error": "These runs use the DFT code's usual PAW data, as the ground state did."}, "notes": ["The hyperfine field rests on the calculated magnetic order, leaves out its orbital and dipolar parts, which can be as large, and isn't given as a value. It has hardly been tested at this nucleus, and may be several times off.", "Spin–orbit coupling is left out, which can move the gradients at and beside Ir. In our tests it moved some heavy elements' by next to nothing, and Bi's in Bi₂Se₃ by over half.", "The gradients are those of the magnetic state, whose order, uneven filling of the orbitals or slight distortion can give a site a gradient or an asymmetry that the structure's symmetry forbids.", "The remaining notes are on the crystal's structure and ground state.", "r²SCAN puts the magnetic metals Cr, Fe and Co too low in energy beside many of their compounds, so one that has been made can seem unstable, most of all where that element is among its competing phases.", "r²SCAN can give a metal moments that are too large, or that the real one lacks, and can choose the wrong order."], "structure": {"cell": {"a": 5.097, "b": 5.591, "c": 7.292}, "sites": [["Y", "4e", 0, 0.25, 0.6247], ["Fe", "4c", 0.25, 0.25, 0.25], ["Ir", "4a", 0, 0, 0]], "relaxed_in": "r²SCAN", "starting_structure": "a calculated one, made by putting other elements into a structure from the Materials Project or the Crystallography Open Database and relaxing it with the learned potential PET-OMat"}, "values": {"sites": {"Ir": {"isomer_shift_mm_per_s": 1.25, "quadrupole_splitting_mm_per_s": -3.95, "Vzz_1e21_V_per_m2": -25.0, "asymmetry": 0.39, "Vzz_axis": "at 47° to its shortest bond (to Fe)", "contact_hyperfine_field_T": null}}}, "ground_state": {"method": "r²SCAN", "program": "dft", "energy_above_hull_meV_per_atom": 4, "magnetic_order": "ferromagnetic"}, "notes_on_the_results": {"notes": ["The parameters are for atoms at rest. Velocities are for the γ ray of 73 keV. The splitting has the sign of eQVzz, for the ground level's tabulated quadrupole moment Q of +751 mb (Stone, IAEA, INDC(NDS)-0833, 2021).", "At Ir the calculation gives a contact hyperfine field of −45.5 T, counted as positive along the crystal's net spin moment.", "By Löwdin's projections in the DFT code, Ir's d orbitals hold 8.09 electrons, and dxy + dx²−y² − (dxz + dyz)/2 − dz² is +0.12, with z along the axis of Vzz. These counts move charge from anions to cations, so they compare only between sites with like neighbours, and to about 0.03 electron. A positive imbalance makes Vzz more positive, but uneven p orbitals, which aren't counted, often outweigh it.", "The isomer shift is against Ir metal, from the density at the nucleus by a straight line that is fitted to the measured shifts of 7 sites. So few sites make the known error itself unsure, and five of them are complex ions, which we calculated in salts of our own choice."]}, "run_times": {"this_property": ["r²SCAN single point with electric field gradients (6 atoms, 3,888 k-points, spin-polarised): 46 s on 16 vCPUs (Intel Xeon).", "r²SCAN single point with electric field gradients on a coarser k-mesh as a check (6 atoms, 1,728 k-points, spin-polarised): 79 s on 4 vCPUs (Intel Xeon).", "r²SCAN single point (6 atoms, 1,024 k-points, spin-polarised): 27 s on 16 vCPUs (AMD EPYC).", "Together these used 25 vCPU-minutes."]}}